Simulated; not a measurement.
{"formula": "C4H6HgN8", "space_group": "I4_1/a", "property": "surface energy and band edges", "of": {"face": "(1 0 0)", "terminations": ["H, with CN2H (out of CN2H2) at 0.95 Å and H at 1.27 Å beneath it as cut", "H (out of CN2H2), with 2 N at 0.63 Å, N at 0.89 Å and C at 1.08 Å beneath it as cut"]}, "method": {"name": "r²SCAN+rVV10 on a slab", "program": "dft"}, "notes": ["The cut isn't flat, but goes round some atoms.", "The cut breaks 2.8 Hg–N (2.23 to 2.24 Å) bonds per nm², for the two new faces together.", "The slab's two sides differ, so its energy and stress are their means, and any pair of numbers is in the order of the terminations.", "The slab is bare and stoichiometric. A learned potential (PET-OMat) chose its cut.", "The values leave out spin–orbit coupling.", "The remaining notes are on the crystal's structure and ground state.", "The gap in r²SCAN+rVV10 is typically 20 to 30% too narrow, by our tests."], "caution": "Some of these results are doubtful; see the notes after them.", "values": {"mean_surface_energy_J_per_m2": null, "ionisation_energy_eV": null, "electron_affinity_eV": null}, "structure": {"origin_choice": 2, "cell": {"a": 11.576, "c": 12.127}, "sites": [["Hg", "4a", 0, 0.25, 0.125], ["Hg", "4b", 0, 0.25, 0.625], ["C", "16f", 0.015, 0.0126, 0.2748], ["C", "16f", 0.1019, 0.0557, 0.3536], ["N", "16f", 0.0291, 0.4282, 0.1907], ["N", "16f", 0.0318, 0.0927, 0.7268], ["N", "16f", 0.1028, -0.0016, 0.8633], ["N", "16f", 0.1046, 0.0971, 0.8139], ["H", "16f", 0.1095, 0.1491, 0.3457], ["H", "16f", 0.0772, 0.0343, 0.4379], ["H", "16f", 0.1865, 0.0177, 0.3372]], "relaxed_in": "r²SCAN+rVV10", "starting_structure": "a measured one from the Crystallography Open Database", "slab": {"atoms": 228, "thickness_A": 17.4, "surface_cell": {"a": 11.58, "b": 12.13, "gamma": 90.0}}}, "ground_state": {"method": "r²SCAN+rVV10", "program": "dft", "energy_above_hull_meV_per_atom": 317, "magnetic_order": "none"}, "notes_on_the_results": {"notes": ["As cut, the slab has an electric field inside, from a polar cut or from charge that passes between its sides, and it wasn't relaxed. Another termination of this face needn't have one. Such a field tilts a slab's levels, and makes its energy depend on its thickness. So its figures are unreliable, and none is given as a value.", "The remaining notes are on the crystal's structure and ground state.", "Its cell's c ends 8% shorter than in the measured structure from which it began, which is beyond the usual error."], "on_the_method": {"known_error": "None applies, since it gives no value."}}, "run_times": {"this_property": ["The learned potential PET-OMat, first guess at the structure, which DFT may not use (76 atoms): 24 s on 4 vCPUs (Intel Xeon).", "The learned potential PET-OMat, screening and relaxations of candidate slabs, 6 runs: from 12 s (at most 128 atoms) to 26 min (at most 200 atoms, 4 faces) on 16 vCPUs, summing to 59 min.", "r²SCAN+rVV10 relaxation in a fixed cell, 6 runs (4 k-points, cell with vacuum): from 95 s (152 atoms, 13 steps) to 11 min (228 atoms, 16 steps) on 16 vCPUs, summing to 29 min.", "r²SCAN+rVV10 single point, 14 runs: from 11 s (76 atoms, 16 k-points) to 5.1 min (228 atoms, 25 k-points, cell with vacuum) on 16 vCPUs, summing to 16 min.", "r²SCAN+rVV10 single point with band energies, 4 runs: from 7 s (76 atoms, 2×2×2 k-mesh, bands at 1 k-point) to 2.4 min (228 atoms, 4 k-points, bands at 14 k-points, cell with vacuum) on 16 vCPUs (AMD EPYC), summing to 6.8 min.", "HSE06 single point with band energies (76 atoms, 2×2×2 k-mesh, bands at 1 k-point): 24 s on 32 vCPUs (AMD EPYC).", "HSE06 single point, 2 runs (152 atoms, cell with vacuum): 2.1 min (2 k-points) and 4.7 min (4 k-points) on 16 vCPUs (AMD EPYC).", "Together these used 32 vCPU-hours.", "These runs were for 4 cuts of its faces together."]}}